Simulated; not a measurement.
{"formula": "HoCd3", "space_group": "Cmcm", "property": "optical response and colour of a metal", "method": {"name": "r²SCAN", "program": "our DFT code", "known_error": "In our tests on 21 metals, its reflectance near 633 nm missed the measured one by 4 percentage points in the median, but by 19 to 28 in copper, TiN and AuAl₂, and in an earlier test by 38 in VN."}, "notes": ["The spectrum is that of independent particles, without local fields or spin–orbit coupling. The free electrons' damping isn't calculated, but taken as 0.1 eV. The transitions between bands are smeared by 0.1 eV, and their lifetimes, which would smooth peaks and dips, are left out.", "A reflectance is a flat surface's at normal incidence, and the colour is that of its mirror reflection in daylight. They and ε are means over polarisations. The film is free-standing and has that mean ε, and the sunlight is AM1.5G. The sphere is far smaller than the wavelength, and a value for a range is a mean over photon energy.", "The 4f electrons of Ho are held in the core, so every transition from or to them is missing.", "The lowest plasmon is taken as the first energy at which ε₁ rises through zero with an ε₂ under 2, or under 5 if that zero is sharp. The strongest peak of energy loss can lie far higher. Over 8 eV ε₁ often grazes zero, so the plasmon can be many eV wide, and another zero could have counted. Its energy hasn't been tested against measurement.", "The remaining notes are on the crystal's structure and ground state.", "Ho is calculated as trivalent, with its 4f electrons held in the core, so their moment and levels are left out. Its PAW file is pslibrary's, regenerated with an added f projector that was set by agreement with VASP."], "structure": {"cell": {"a": 7.05, "b": 10.81, "c": 4.817}, "sites": [["Ho", "4c", 0, 0.1359, 0.25], ["Cd", "4c", 0, 0.6752, 0.25], ["Cd", "8g", 0.2155, 0.4059, 0.25]], "relaxed_in": "r²SCAN", "starting_structure": "a calculated one from the Materials Project"}, "values": {"unscreened_plasma_energy_of_free_electrons_eV": 4.78, "least_unscreened_plasma_energy_over_polarisations_eV": 4.05, "polarisation_of_plasmon_and_onset": "along c", "lowest_plasmon_eV": 10.58, "interband_onset_eV": null, "reflectance_percent": {"450 nm": 53, "550 nm": 59, "633 nm": 62, "650 nm": 63}, "permittivity_at_633_nm": {"ε1": -8.3, "ε2": 16}, "interband_ε2": {"0.5 eV": 61, "0.75 eV": 46, "1 eV": 32, "1.25 eV": 31, "1.5 eV": 24, "2 eV": 15, "3 eV": 12, "5 eV": 5.7}, "plasmonic_quality_−ε1/ε2_at_633_nm": 0.52, "colour_CIELAB": {"L*": 81, "a*": 1, "b*": 5, "C*": 5}, "sunlight_absorbed_by_an_opaque_piece_percent": 36, "daylight_through_a_10_nm_film_percent": 29, "width_of_hyperbolic_range_eV": 0.0, "absorption_of_a_small_sphere_in_water_um2_per_um3": {"400 to 700 nm": 19, "700 to 1350 nm": 5.1}, "mean_interband_ε2_from_800_to_2500_nm": 37}, "ground_state": {"method": "r²SCAN", "program": "our DFT code", "energy_above_hull_meV_per_atom": 0, "magnetic_order_without_4f_moments": "none"}, "notes_on_the_results": {"notes": ["The free electrons' plasma energy is 4.78 eV (4.0 along a, 4.7 along b and 5.5 along c). The plasmon is given for light polarised along c, where the crystal conducts best. That polarisation's ε₁ first rises through zero at 1.96 eV, but with an ε₂ of 14 that is too damped to count as a plasmon. The lowest zero that is sharp, or has little loss, is the plasmon at 10.58 eV.", "For light polarised along c, the ε₂ of the transitions between bands is already over 1 at 0.3 eV, the lowest energy that is looked at, so no onset is given. A clear window, in which it stays under 1 just above the plasmon, is looked for only where the plasmon lies under 5 eV.", "At 633 nm, by axis, ε is −9.1 + 17i along a, −16 + 16i along b and −0.05 + 14i along c. Depending on the polarisation, it reflects 64% along a, 73% along b and 48% along c, a contrast of 25 points.", "The absorption of a small sphere of it in water has no strong, clear peak between 0.5 and 5 eV, but rises to 93 μm² per μm³ by 5 eV. The sphere's plasmon needs ε₁ near −3.5 and a small ε₂.", "From 1.97 eV to 2.36 eV, ε₁ is negative for one polarisation and positive for another. But to count as hyperbolic it has to be larger in size than ε₂ in both, and no such range is 0.05 eV wide. Within that stretch it comes nearest at 2.12 eV, where ε is −7.5 + 14i along a, −12 + 12i along b and 4.0 + 18i along c."]}, "run_times": {"this_property": ["Our DFT code, r²SCAN single point with independent-particle optics (8 atoms, 336 k-points, 62 empty bands): 23 min on 4 vCPUs (AMD EPYC)."]}}